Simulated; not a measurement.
{"formula": "Y3Bi2Te", "space_group": "P-3m1", "property": "plasma frequency and Fermi velocity", "method": {"name": "r²SCAN+rVV10", "program": "The DFT code and BoltzTraP2 26.3.1", "known_error": "In our tests on 28 metals, its plasma frequencies missed the measured ones by 13% in the median and were mostly too high, most of all in the magnets Fe and FeSn, at 1.7 and 2.6 times the measured."}, "notes": ["BoltzTraP2 interpolated the bands from 303 irreducible k-points. The sums over the Fermi surface are at 300 K, without spin–orbit coupling. The plasma frequency is Drude's, unscreened. All electrons are taken to have one mean free path λ, which isn't calculated. Correlations that make electrons heavier are left out."], "structure": {"cell": {"a": 4.416, "c": 10.813}, "sites": [["Y", "1a", 0, 0, 0], ["Y", "2d", "1/3", "2/3", 0.3311], ["Bi", "2d", "1/3", "2/3", 0.8318], ["Te", "1b", 0, 0, 0.5]], "relaxed_in": "r²SCAN+rVV10", "starting_structure": "a guess, made by putting other elements into a known structure and scaling its cell"}, "values": {"plasma_frequency_eV": 3.67, "rms_fermi_velocity_1e5_m_per_s": 7.17, "resistivity_times_mean_free_path_1e-16_ohm_m2": 26.7, "lowest_plasma_frequency_eV": 3.32, "highest_plasma_frequency_eV": 3.84, "resistivity_times_mean_free_path_along_best_axis_1e-16_ohm_m2": 24.5, "resistivity_times_mean_free_path_along_worst_axis_1e-16_ohm_m2": 32.4}, "ground_state": {"method": "r²SCAN+rVV10", "program": "dft", "energy_above_hull_meV_per_atom": 9, "magnetic_order": "none"}, "notes_on_the_results": {"notes": ["The plasma frequency is 3.84 eV in the ab plane and 3.32 along c, with a root mean square of 3.67. On their own k-mesh, these sums have 0.31 states per eV and atom at the Fermi level.", "The resistivity times λ is 24.5 × 10⁻¹⁶ Ω m² in the ab plane and 32.4 along c, with a harmonic mean of 26.7.", "The remaining notes are on the crystal's structure and ground state.", "The crystal lies 9 meV per atom above another structure of this formula, one from OQMD in space group Immm."]}, "run_times": {"this_property": ["r²SCAN+rVV10 single point with band energies (6 atoms, 243 k-points, bands at 60 k-points): 13 s on 4 vCPUs (Intel Xeon).", "r²SCAN+rVV10 single point with band energies, 4 runs (6 atoms, 243 k-points): from 6 s (bands at 119 k-points) to 14 s (bands at 320 k-points) on 16 vCPUs (Intel Xeon), summing to 42 s.", "BoltzTraP2, band interpolation and Boltzmann transport, 3 runs (6 atoms, 3 bands): from 5 s (119 irreducible k-points) to 6 s (303 irreducible k-points) on 4 vCPUs (AMD EPYC), summing to 17 s.", "Together these used 13 vCPU-minutes."]}}